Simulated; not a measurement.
{"formula": "Ti3PdAl2C", "space_group": "Fd-3m", "property": "relaxed structure and formation energy", "method": {"name": "r²SCAN", "program": "dft", "known_error": "On alloys and other crystals with few anions or none in our tests, it missed measured formation enthalpies by 0.05 eV per atom and volumes by 1.5% on average. Its competing phases and elements may have used any of our builds. Put on one zero, their energies agreed within 0.13 meV per atom in nine of ten, but about one magnetic run in fifty ended in another state."}, "notes": ["A learned potential took the relaxation's first steps, and DFT finished it. No distortion of lower symmetry was looked for, except any that an order of spins or orbitals brings, so the crystal may be unstable against one.", "The hull is built from a list of measured and predicted phases of these elements, in the same method. Most of those were relaxed by a learned potential and then loosely by DFT, which in a few left the potential's cell as it was.", "In our tests the cohesive energies of 22 transition metals missed by 0.4 eV per atom on average, and a compound carries its elements' errors in proportion.", "The states at the Fermi level are averaged over about 0.1 eV.", "Our list of phases has no other structure of this formula, so none was compared."], "values": {"formation_energy_eV_per_atom": -0.809, "energy_above_hull_meV_per_atom": 0, "cohesive_energy_eV_per_atom": 5.52, "band_gap_eV": 0.0, "states_at_fermi_level_per_eV_per_atom": 0.91, "unenhanced_sommerfeld_coefficient_mJ_per_K2_per_mol_of_atoms": 2.14, "density_g_per_cm3": 5.35, "volume_Å3_per_atom": 14.01, "magnetic_order": "none", "dimensions_of_bonding": 3, "is_polar": false, "nearest_neighbours_Å": {"Ti–C": 2.16, "Pd–Al": 2.52}, "neighbours": {"Ti": "2 C at 2.16 Å (144° apart), 4 Al (2 at 2.72 and 2 at 3.03 Å), 8 Ti (4 at 3.01 and 4 at 3.10 Å) and 2 Pd at 3.03 Å", "Pd": "6 Al at 2.52 Å and 6 Ti at 3.03 Å [icosahedron]", "Al": "3 Pd at 2.52 Å, 6 Ti (3 at 2.72 and 3 at 3.03 Å) and 3 Al at 2.78 Å", "C": "6 Ti at 2.16 Å [CTi₆ octahedron]"}, "lowest_mixture_of_other_formulas": [{"formula": "Ti2AlC", "space_group": "P6_3/mmc", "share_of_atoms": 0.571, "formation_energy_eV_per_atom": -0.792, "structure_is_from": "the Materials Project"}, {"formula": "TiPdAl", "space_group": "P6_3/mmc", "share_of_atoms": 0.429, "formation_energy_eV_per_atom": -0.691, "structure_is_by_analogy": true}], "energy_above_that_mixture_meV_per_atom": -60}, "structure": {"origin_choice": 2, "cell": {"a": 11.619}, "sites": [["Ti", "48f", 0.4417, 0.125, 0.125], ["Pd", "16c", 0, 0, 0], ["Al", "32e", 0.2097, 0.2097, 0.2097], ["C", "16d", 0.5, 0.5, 0.5]], "relaxed_in": "r²SCAN", "before_relaxation": {"source": "a guess, made by putting other elements into another crystal's structure, and relaxing or resizing it with learned potentials", "space_group": "Fd-3m", "origin_choice": 2, "cell": {"a": 11.612}, "sites": [["Ti", "48f", 0.4409, 0.125, 0.125], ["Pd", "16c", 0, 0, 0], ["Al", "32e", 0.2093, 0.2093, 0.2093], ["C", "16d", 0.5, 0.5, 0.5]]}}, "notes_on_the_results": {"notes": ["The formation energy is relative to ω-Ti (lower in r²SCAN than its usual form), fcc Pd (ferromagnetic in r²SCAN, unlike the real metal; the moments lower that metal by about 10 meV per Pd atom), fcc Al and graphite.", "The relaxed crystal is itself among the listed phases, one built by analogy with a form of Ti₃NiAl₂C.", "No lower state came from starting with parallel or opposed spins. The first, coarse run had moments, which died in the relaxation."]}, "run_times": {"relaxation_and_ground_state": ["The learned potential PET-MAD, first guess at the structure, which DFT may not use (28 atoms): 16 s on 4 vCPUs (AMD EPYC).", "r²SCAN single point, 5 runs (28 atoms): from 11 s (108 k-points, light settings) to 26 s (6×6×6 k-mesh) on 4 vCPUs (Intel Xeon), summing to 88 s.", "r²SCAN single point, 16 runs (spin-polarised, light settings): from 6 s (28 atoms, 5×5×5 k-mesh) to 3.6 min (56 atoms, 54 k-points) on 16 vCPUs, summing to 8.9 min.", "r²SCAN relaxation, 2 runs (28 atoms, 5×5×5 k-mesh, spin-polarised, 5 steps): 29 to 32 s each on 16 vCPUs (AMD EPYC).", "r²SCAN single point with band energies (28 atoms, 5×5×5 k-mesh, bands at 29 k-points): 11 s on 16 vCPUs (AMD EPYC).", "Together these used 2.8 vCPU-hours."]}}